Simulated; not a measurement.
{"formula": "Pt2AsO6", "space_group": "P4_2/mnm", "property": "Bader charges", "method": {"name": "r²SCAN, with Bader's analysis of the density", "program": "our DFT code", "known_error": "In our tests on over 100 crystals, our DFT code's and VASP's mean charges of an element differed by 0.01 e in the median, and by about 0.3 e at most, in perchlorates, where our DFT code's match a calculation with all the electrons."}, "notes": ["A Bader charge is not an oxidation state: in a salt it's usually smaller, and in an alloy it also counts how the atoms share the space.", "Our own script averages the atoms' charges, and gives any maximum of the density on a bond between two like atoms of a non-metal or metalloid to those atoms.", "Electrons between the atoms, as in an electride, count as an atom's unless the density has a maximum there.", "The values leave out spin–orbit coupling."], "values": {"mean_charges_e": {"Pt": 1.64, "As": 2.55, "O": -0.97}, "mean_basin_volumes_Å3": {"Pt": 12.7, "As": 7.3, "O": 10.6}}, "structure": {"cell": {"a": 4.57, "c": 9.244}, "sites": [["Pt", "4e", 0, 0, 0.3318], ["As", "2a", 0, 0, 0], ["O", "4f", 0.2995, 0.2995, 0], ["O", "8j", 0.3115, 0.3115, 0.3418]], "relaxed_in": "r²SCAN", "starting_structure": "a calculated one from the Alexandria database"}, "ground_state": {"method": "r²SCAN", "program": "our DFT code", "energy_above_hull_meV_per_atom": 76, "magnetic_order": "none"}, "run_times": {"this_property": ["Our DFT code, r²SCAN single point with Bader charges (18 atoms, 486 k-points): 27 s on 4 vCPUs (AMD EPYC)."]}}